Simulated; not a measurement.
{"formula": "NiTeF2", "space_group": "P2/c", "property": "surface energy and work function", "of": {"face": "(3 0 -1)", "terminations": ["F, with Ni (out of NiTe) at 0.39 Å and F at 0.77 Å beneath it as cut", "Te (out of NiTe), with F at 0.91 Å beneath it as cut"]}, "method": {"name": "r²SCAN+rVV10 on a slab", "program": "dft"}, "notes": ["The cut isn't flat, but goes round some atoms.", "The cut breaks 3.7 Ni–F (2.09 Å) and 1.8 Te–Te (2.83 Å) bonds per nm², for the two new faces together.", "The slab's two sides differ, so its energy and stress are their means, and any pair of numbers is in the order of the terminations.", "In r²SCAN+U+rVV10 (U = 2.4 eV on Ni) the crystal is a metal. Here it's relaxed and cut without the U, which our slabs keep only for closed shells, or for magnets with a clear gap. The slab's d or f electrons may still have settled in other orbitals than the crystal's, which isn't checked directly.", "The slab is bare and stoichiometric. A learned potential (PET-OMat) chose its cut and starting positions, from which r²SCAN+rVV10 relaxed it, with its middle held.", "The values leave out spin–orbit coupling.", "The remaining notes are on the crystal's structure and ground state.", "Without a U, r²SCAN+rVV10 can turn an insulating oxide or halide with moments into a metal.", "r²SCAN+rVV10 can give a metal moments that are too large, or that the real one lacks, and can choose the wrong order."], "caution": "Some of these results are doubtful; see the notes after them.", "values": {"mean_surface_energy_J_per_m2": null, "work_function_eV": null}, "structure": {"cell": {"a": 8.3, "b": 3.01, "c": 5.669, "beta": 96.09}, "sites": [["Ni", "2e", 0, 0.2485, 0.25], ["Te", "2f", 0.5, 0.0022, 0.25], ["F", "4g", 0.112, 0.2522, 0.9365]], "relaxed_in": "r²SCAN+rVV10", "starting_structure": "a calculated one from the Alexandria database", "slab": {"atoms": 80, "thickness_A": 12.9, "surface_cell": {"a": 6.02, "b": 18.12, "gamma": 90.0}}}, "ground_state": {"method": "r²SCAN+rVV10", "program": "dft", "energy_above_hull_meV_per_atom": 169, "magnetic_order": "ferromagnetic", "kind_of_order_is_decided_in_this_method": false}, "notes_on_the_results": {"notes": ["More than 3.5 Å below the face, neighbouring atoms move 1.3 Å against each other as the slab relaxes, so it may no longer be a piece of this crystal. So its figures are unreliable, and none is given as a value.", "The remaining notes are on the crystal's structure and ground state.", "The crystal's relaxation began in space group R-3m with 4 atoms in the primitive cell, and didn't keep that symmetry.", "The magnetic order is undecided, since the lowest states are too close to rank with confidence."], "on_the_method": {"known_error": "None applies, since it gives no value."}}, "run_times": {"this_property": ["The learned potential PET-OMat, first guess at the structure, which DFT may not use (16 atoms): 8 s on 4 vCPUs (Intel Xeon).", "The learned potential PET-OMat, screening and relaxations of candidate slabs, 3 runs (at most 96 atoms): from 1.9 min (1 face) to 5.2 min (13 faces) on 16 vCPUs, summing to 9.5 min.", "r²SCAN+rVV10 relaxation in a fixed cell, 4 runs (spin-polarised, cell with vacuum): from 69 s (32 atoms, 42 k-points, 4 steps) to 16 min (80 atoms, 12 k-points, 15 steps) on 16 vCPUs (AMD EPYC), summing to 31 min.", "r²SCAN+rVV10 single point, 7 runs (spin-polarised): from 64 s (16 atoms, 720 k-points) to 5.3 min (80 atoms, 27 k-points, cell with vacuum) on 16 vCPUs, summing to 17 min.", "Together these used 15 vCPU-hours.", "These runs were for 4 cuts of its faces together."]}}